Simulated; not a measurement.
{"series": "Guests in place of Ru at the coincidence interface of RuAl(110) with O-terminated α-quartz SiO2(0001)", "what_changes": "the guest", "about": "These values are gathered from the members' own records, and the series may have further members that aren't given here. A pair of members is compared in the methods that have both. The methods disagree on it if two put it in opposite orders, each by more than any stated margin, and it's otherwise too close to tell if one is within that margin. Signs are counted likewise. A percentage is null where the mean size is within the margin. Agreement between methods doesn't show that they're right.", "quantities": [{"quantity": "segregation energy, in eV: the guest's lowest form at the interface less its lowest in the bulk, so negative where it's bound", "methods_and_checks": [{"for": ["Mg in place of Ru", "S in place of Ru", "Cl in place of Ru", "Ti in place of Ru", "Ni in place of Ru", "Cu in place of Ru", "Mo in place of Ru", "Ta in place of Ru", "W in place of Ru"], "about": "r²SCAN relaxations, from a learned potential's search, with the other methods as single points on those structures, scaled to their own lattices. They're at 0 K, with one guest in a small periodic cell. A guest is kept to its named sort of site, in the bulk too, though it may prefer another. In our tests on 6 cases at interfaces, twice the area moved the lowest segregation energy by 0.04 eV on average (8% of the mean size, and at most 0.11 eV), and the change in the work of separation by 0.07 eV on average (8% of the mean size, and at most 0.18 eV). Harder searches on other potentials found a form over 0.05 eV lower, in the bulk or at the interface, in none of 20 random cases, and on the faces in 4 of 20. None of those tests had a compound wire or SiO2. Too few measurements could be compared to pass or fail our segregation energies at interfaces. Against the only one, a loosely measured enthalpy at Al's interface with Al₂O₃, r²SCAN bound the guest too weakly, by 57% of the measured size. The clean interface already has Ru on sites of the crystal's Al (2.4 to 2.6 Å from the plane). Sites here are named by their atoms in the clean cell. So a guest or vacancy in such an atom's place is really on the other sublattice, and its binding includes that antisite's removal, while the other element in its place restores the crystal's order."}, {"for": ["Al in place of Ru", "Si in place of Ru", "P in place of Ru"], "about": "r²SCAN relaxations, from a learned potential's search, with the other methods as single points on those structures, scaled to their own lattices. They're at 0 K, with one guest in a small periodic cell. A guest is kept to its named sort of site, in the bulk too, though it may prefer another. In our tests on 6 cases at interfaces, twice the area moved the lowest segregation energy by 0.04 eV on average (8% of the mean size, and at most 0.11 eV), and the change in the work of separation by 0.07 eV on average (8% of the mean size, and at most 0.18 eV). Harder searches on other potentials found a form over 0.05 eV lower, in the bulk or at the interface, in none of 20 random cases, and on the faces in 4 of 20. None of those tests had a compound wire or SiO2. The perfect crystal's energy, from which a segregation energy counts, is corrected to a cell of 432 sites, by r²SCAN's change there, in every method. Too few measurements could be compared to pass or fail our segregation energies at interfaces. Against the only one, a loosely measured enthalpy at Al's interface with Al₂O₃, r²SCAN bound the guest too weakly, by 57% of the measured size. The clean interface already has Ru on sites of the crystal's Al (2.4 to 2.6 Å from the plane). Sites here are named by their atoms in the clean cell. So a guest or vacancy in such an atom's place is really on the other sublattice, and its binding includes that antisite's removal, while the other element in its place restores the crystal's order."}, {"for": ["Mn in place of Ru", "Co in place of Ru"], "about": "r²SCAN relaxations, from a learned potential's search, with the other methods as single points on those structures, scaled to their own lattices. They're at 0 K, with one guest in a small periodic cell. A guest is kept to its named sort of site, in the bulk too, though it may prefer another. In our tests on 6 cases at interfaces, twice the area moved the lowest segregation energy by 0.04 eV on average (8% of the mean size, and at most 0.11 eV), and the change in the work of separation by 0.07 eV on average (8% of the mean size, and at most 0.18 eV). Harder searches on other potentials found a form over 0.05 eV lower, in the bulk or at the interface, in none of 20 random cases, and on the faces in 4 of 20. None of those tests had a compound wire or SiO2. Too few measurements could be compared to pass or fail our segregation energies at interfaces. Against the only one, a loosely measured enthalpy at Al's interface with Al₂O₃, r²SCAN bound the guest too weakly, by 57% of the measured size. The clean interface already has Ru on sites of the crystal's Al (2.4 to 2.6 Å from the plane). Sites here are named by their atoms in the clean cell. So a guest or vacancy in such an atom's place is really on the other sublattice, and its binding includes that antisite's removal, while the other element in its place restores the crystal's order."}], "members": [{"member": "Mg in place of Ru", "note": "In r²SCAN, at the interface, the final single point has forces of up to 0.26 eV/Å, so the form may lie somewhat lower. In r²SCAN and RPBE, at the interface, the cell without the guest is magnetic, which may be an artefact.", "r²SCAN": -3.18, "PBEsol": -3.31, "RPBE": -3.03}, {"member": "Al in place of Ru", "note": "In r²SCAN and RPBE, at the interface, the cell without the guest is magnetic, which may be an artefact.", "r²SCAN": -2.06, "PBEsol": -2.08, "RPBE": -2.14}, {"member": "Si in place of Ru", "note": "In r²SCAN, at the interface, the final single point has forces of up to 0.27 eV/Å, so the form may lie somewhat lower. In r²SCAN and RPBE, at the interface, the cell without the guest is magnetic, which may be an artefact.", "r²SCAN": -2.93, "PBEsol": -2.82, "RPBE": -2.73}, {"member": "P in place of Ru", "note": "In r²SCAN, at the interface, the final single point has forces of up to 0.31 eV/Å, so the form may lie somewhat lower. In r²SCAN and RPBE, at the interface, the cell without the guest is magnetic, which may be an artefact.", "r²SCAN": -3.43, "PBEsol": -3.36, "RPBE": -3.15}, {"member": "S in place of Ru", "note": "In r²SCAN, at the interface, the final single point has forces of up to 0.25 eV/Å, so the form may lie somewhat lower. In r²SCAN and RPBE, at the interface, the cell without the guest is magnetic, which may be an artefact.", "r²SCAN": -3.77, "PBEsol": -3.62, "RPBE": -3.54}, {"member": "Cl in place of Ru", "note": "In r²SCAN and RPBE, at the interface, the cell without the guest is magnetic, which may be an artefact.", "r²SCAN": -5.21, "PBEsol": -4.84, "RPBE": -4.84}, {"member": "Ti in place of Ru", "note": "In r²SCAN, at the interface, the final single point has forces of up to 0.25 eV/Å, so the form may lie somewhat lower. In r²SCAN and RPBE, at the interface, the cell without the guest is magnetic, which may be an artefact.", "r²SCAN": -2.35, "PBEsol": -2.26, "RPBE": -2.13}, {"member": "Mn in place of Ru", "note": "In r²SCAN and RPBE, at the interface, the cell without the guest is magnetic, which may be an artefact.", "r²SCAN": -1.51, "PBEsol": -1.17, "RPBE": -1.17}, {"member": "Co in place of Ru", "note": "In r²SCAN and RPBE, at the interface, the cell without the guest is magnetic, which may be an artefact.", "r²SCAN": -1.05, "PBEsol": -0.55, "RPBE": -0.65}, {"member": "Ni in place of Ru", "note": "In r²SCAN and RPBE, at the interface, the cell without the guest is magnetic, which may be an artefact.", "r²SCAN": -0.66, "PBEsol": -0.72, "RPBE": -0.66}, {"member": "Cu in place of Ru", "note": "In r²SCAN, at the interface, the final single point has forces of up to 0.26 eV/Å, so the form may lie somewhat lower. In r²SCAN and RPBE, at the interface, the cell without the guest is magnetic, which may be an artefact.", "r²SCAN": -1.05, "PBEsol": -1.15, "RPBE": -1.11}, {"member": "Mo in place of Ru", "note": "In r²SCAN, at the interface, the final single point has forces of up to 0.25 eV/Å, so the form may lie somewhat lower. In r²SCAN and RPBE, at the interface, the cell without the guest is magnetic, which may be an artefact.", "r²SCAN": -2.23, "PBEsol": -2.14, "RPBE": -2.02}, {"member": "Ta in place of Ru", "note": "In r²SCAN, at the interface, the final single point has forces of up to 0.26 eV/Å, so the form may lie somewhat lower. In r²SCAN and RPBE, at the interface, the cell without the guest is magnetic, which may be an artefact.", "r²SCAN": -2.5, "PBEsol": -2.43, "RPBE": -2.29}, {"member": "W in place of Ru", "note": "In r²SCAN, at the interface, the final single point has forces of up to 0.25 eV/Å, so the form may lie somewhat lower. In r²SCAN and RPBE, at the interface, the cell without the guest is magnetic, which may be an artefact.", "r²SCAN": -2.56, "PBEsol": -2.47, "RPBE": -2.35}], "agreement": {"margin": 0.05, "PBEsol against r²SCAN": {"on_each_member's_sign": {"agree": 14, "disagree": 0}, "on_each_pair's_order": {"agree": 86, "disagree": 1, "too_close_to_tell": 4}, "mean_difference": 0.112, "mean_absolute_difference_as_percent_of_the_mean_size": 6.3, "mean_absolute_difference_in_changes_between_members_as_percent_of_their_mean_size": 14.4}, "RPBE against r²SCAN": {"on_each_member's_sign": {"agree": 14, "disagree": 0}, "on_each_pair's_order": {"agree": 87, "disagree": 1, "too_close_to_tell": 3}, "mean_difference": 0.191, "mean_absolute_difference_as_percent_of_the_mean_size": 8.6, "mean_absolute_difference_in_changes_between_members_as_percent_of_their_mean_size": 11.8}}}, {"quantity": "change in the ideal work of separation, in eV for each guest, when the interface is parted into two free faces, with the guest on the face of the wire", "methods_and_checks": [{"for": ["Mg in place of Ru", "Al in place of Ru", "Si in place of Ru", "P in place of Ru", "S in place of Ru", "Cl in place of Ru", "Ti in place of Ru", "Cu in place of Ru", "Mo in place of Ru", "Ta in place of Ru", "W in place of Ru"], "about": "r²SCAN relaxations, from a learned potential's search, with the other methods as single points on those structures, scaled to their own lattices. They're at 0 K, with one guest in a small periodic cell. A guest is kept to its named sort of site, in the bulk too, though it may prefer another. In our tests on 6 cases at interfaces, twice the area moved the lowest segregation energy by 0.04 eV on average (8% of the mean size, and at most 0.11 eV), and the change in the work of separation by 0.07 eV on average (8% of the mean size, and at most 0.18 eV). Harder searches on other potentials found a form over 0.05 eV lower, in the bulk or at the interface, in none of 20 random cases, and on the faces in 4 of 20. None of those tests had a compound wire or SiO2. This sort missed its lab check, of the sign of a guest's effect on adhesion. With the guest in the lowest form that counted on either face, r²SCAN (in some cases r²SCAN+rVV10) had the right sign in 12 of 13 cases where it lowers a measured adhesion, and in 6 of 11 where it raises one (3 of 11 before we found values on oxides' faces unsound, and stopped counting them). With the guest kept on the wire's face those were 9 of 13 and 9 of 11. Most of the measurements are loose, and a bare face can be far more reactive than a real one. The clean interface already has Ru on sites of the crystal's Al (2.4 to 2.6 Å from the plane). Sites here are named by their atoms in the clean cell. So a guest or vacancy in such an atom's place is really on the other sublattice, and its binding includes that antisite's removal, while the other element in its place restores the crystal's order."}, {"for": ["Mn in place of Ru", "Co in place of Ru"], "about": "r²SCAN relaxations, from a learned potential's search, with the other methods as single points on those structures, scaled to their own lattices. They're at 0 K, with one guest in a small periodic cell. A guest is kept to its named sort of site, in the bulk too, though it may prefer another. In our tests on 6 cases at interfaces, twice the area moved the lowest segregation energy by 0.04 eV on average (8% of the mean size, and at most 0.11 eV), and the change in the work of separation by 0.07 eV on average (8% of the mean size, and at most 0.18 eV). Harder searches on other potentials found a form over 0.05 eV lower, in the bulk or at the interface, in none of 20 random cases, and on the faces in 4 of 20. None of those tests had a compound wire or SiO2. This sort missed its lab check, of the sign of a guest's effect on adhesion. With the guest in the lowest form that counted on either face, r²SCAN (in some cases r²SCAN+rVV10) had the right sign in 12 of 13 cases where it lowers a measured adhesion, and in 6 of 11 where it raises one (3 of 11 before we found values on oxides' faces unsound, and stopped counting them). With the guest kept on the wire's face those were 9 of 13 and 9 of 11. Most of the measurements are loose, and a bare face can be far more reactive than a real one. The clean interface already has Ru on sites of the crystal's Al (2.4 to 2.6 Å from the plane). Sites here are named by their atoms in the clean cell. So a guest or vacancy in such an atom's place is really on the other sublattice, and its binding includes that antisite's removal, while the other element in its place restores the crystal's order."}], "members": [{"member": "Mg in place of Ru", "note": "In r²SCAN, at the interface, the final single point has forces of up to 0.26 eV/Å, so the form may lie somewhat lower. In r²SCAN and RPBE, at the interface, the cell without the guest is magnetic, which may be an artefact. In r²SCAN and RPBE, on the faces, the cell without the guest is magnetic, which may be an artefact. The clean RuAl parts more easily within itself, so this isn't where the joint would break, and its own atoms may also gain by staying on the other face. So its faces are metastable, and the value of a guest that disturbs them is unsure by up to about 1.3 eV. The bare oxygen-rich face is far more reactive than a real one, and the lowest way of pairing its oxygens wasn't searched for.", "r²SCAN": 1.63, "PBEsol": 1.92, "RPBE": 1.65}, {"member": "Al in place of Ru", "note": "In r²SCAN and RPBE, at the interface, the cell without the guest is magnetic, which may be an artefact. In r²SCAN and RPBE, on the faces, the cell without the guest is magnetic, which may be an artefact. The clean RuAl parts more easily within itself, so this isn't where the joint would break, and its own atoms may also gain by staying on the other face. So its faces are metastable, and the value of a guest that disturbs them is unsure by up to about 1.3 eV. The bare oxygen-rich face is far more reactive than a real one, and the lowest way of pairing its oxygens wasn't searched for.", "r²SCAN": 0.12, "PBEsol": 0.33, "RPBE": 0.4}, {"member": "Si in place of Ru", "note": "In r²SCAN, at the interface, the final single point has forces of up to 0.27 eV/Å, so the form may lie somewhat lower. In r²SCAN and RPBE, at the interface, the cell without the guest is magnetic, which may be an artefact. In r²SCAN and RPBE, on the faces, the cell without the guest is magnetic, which may be an artefact. The clean RuAl parts more easily within itself, so this isn't where the joint would break, and its own atoms may also gain by staying on the other face. So its faces are metastable, and the value of a guest that disturbs them is unsure by up to about 1.3 eV. The bare oxygen-rich face is far more reactive than a real one, and the lowest way of pairing its oxygens wasn't searched for.", "r²SCAN": 0.1, "PBEsol": 0.17, "RPBE": 0.15}, {"member": "P in place of Ru", "note": "In r²SCAN, at the interface, the final single point has forces of up to 0.31 eV/Å, so the form may lie somewhat lower. In r²SCAN and RPBE, at the interface, the cell without the guest is magnetic, which may be an artefact. In r²SCAN and RPBE, on the faces, the cell without the guest is magnetic, which may be an artefact. The clean RuAl parts more easily within itself, so this isn't where the joint would break, and its own atoms may also gain by staying on the other face. So its faces are metastable, and the value of a guest that disturbs them is unsure by up to about 1.3 eV. The bare oxygen-rich face is far more reactive than a real one, and the lowest way of pairing its oxygens wasn't searched for.", "r²SCAN": 0.08, "PBEsol": 0.19, "RPBE": 0.14}, {"member": "S in place of Ru", "note": "In r²SCAN, at the interface, the final single point has forces of up to 0.25 eV/Å, so the form may lie somewhat lower. In r²SCAN and RPBE, at the interface, the cell without the guest is magnetic, which may be an artefact. In r²SCAN and RPBE, on the faces, the cell without the guest is magnetic, which may be an artefact. The clean RuAl parts more easily within itself, so this isn't where the joint would break, and its own atoms may also gain by staying on the other face. So its faces are metastable, and the value of a guest that disturbs them is unsure by up to about 1.3 eV. The bare oxygen-rich face is far more reactive than a real one, and the lowest way of pairing its oxygens wasn't searched for.", "r²SCAN": 0.29, "PBEsol": 0.59, "RPBE": 0.23}, {"member": "Cl in place of Ru", "note": "In r²SCAN and RPBE, at the interface, the cell without the guest is magnetic, which may be an artefact. In r²SCAN and RPBE, on the faces, the cell without the guest is magnetic, which may be an artefact. The clean RuAl parts more easily within itself, so this isn't where the joint would break, and its own atoms may also gain by staying on the other face. So its faces are metastable, and the value of a guest that disturbs them is unsure by up to about 1.3 eV. The bare oxygen-rich face is far more reactive than a real one, and the lowest way of pairing its oxygens wasn't searched for.", "r²SCAN": -0.07, "PBEsol": -0.1, "RPBE": -0.25}, {"member": "Ti in place of Ru", "note": "In r²SCAN, at the interface, the final single point has forces of up to 0.25 eV/Å, so the form may lie somewhat lower. In r²SCAN and RPBE, at the interface, the cell without the guest is magnetic, which may be an artefact. In r²SCAN and RPBE, on the faces, the cell without the guest is magnetic, which may be an artefact. The clean RuAl parts more easily within itself, so this isn't where the joint would break, and its own atoms may also gain by staying on the other face. So its faces are metastable, and the value of a guest that disturbs them is unsure by up to about 1.3 eV. The bare oxygen-rich face is far more reactive than a real one, and the lowest way of pairing its oxygens wasn't searched for.", "r²SCAN": 0.14, "PBEsol": 0.25, "RPBE": 0.2}, {"member": "Mn in place of Ru", "note": "In r²SCAN and RPBE, at the interface, the cell without the guest is magnetic, which may be an artefact. In r²SCAN and RPBE, on the faces, the cell without the guest is magnetic, which may be an artefact. The clean RuAl parts more easily within itself, so this isn't where the joint would break, and its own atoms may also gain by staying on the other face. So its faces are metastable, and the value of a guest that disturbs them is unsure by up to about 1.3 eV. The bare oxygen-rich face is far more reactive than a real one, and the lowest way of pairing its oxygens wasn't searched for.", "r²SCAN": 0.63, "PBEsol": 0.55, "RPBE": 0.49}, {"member": "Co in place of Ru", "note": "In r²SCAN and RPBE, at the interface, the cell without the guest is magnetic, which may be an artefact. In r²SCAN and RPBE, on the faces, the cell without the guest is magnetic, which may be an artefact. The clean RuAl parts more easily within itself, so this isn't where the joint would break, and its own atoms may also gain by staying on the other face. So its faces are metastable, and the value of a guest that disturbs them is unsure by up to about 1.3 eV. The bare oxygen-rich face is far more reactive than a real one, and the lowest way of pairing its oxygens wasn't searched for.", "r²SCAN": 0.63, "PBEsol": 0.62, "RPBE": 0.71}, {"member": "Cu in place of Ru", "note": "In r²SCAN, at the interface, the final single point has forces of up to 0.26 eV/Å, so the form may lie somewhat lower. In r²SCAN and RPBE, at the interface, the cell without the guest is magnetic, which may be an artefact. In r²SCAN and RPBE, on the faces, the cell without the guest is magnetic, which may be an artefact. The clean RuAl parts more easily within itself, so this isn't where the joint would break, and its own atoms may also gain by staying on the other face. So its faces are metastable, and the value of a guest that disturbs them is unsure by up to about 1.3 eV. The bare oxygen-rich face is far more reactive than a real one, and the lowest way of pairing its oxygens wasn't searched for.", "r²SCAN": 0.89, "PBEsol": 0.81, "RPBE": 0.88}, {"member": "Mo in place of Ru", "note": "In r²SCAN, at the interface, the final single point has forces of up to 0.25 eV/Å, so the form may lie somewhat lower. In r²SCAN and RPBE, at the interface, the cell without the guest is magnetic, which may be an artefact. In r²SCAN and RPBE, on the faces, the cell without the guest is magnetic, which may be an artefact. The clean RuAl parts more easily within itself, so this isn't where the joint would break, and its own atoms may also gain by staying on the other face. So its faces are metastable, and the value of a guest that disturbs them is unsure by up to about 1.3 eV. The bare oxygen-rich face is far more reactive than a real one, and the lowest way of pairing its oxygens wasn't searched for.", "r²SCAN": 0.23, "PBEsol": 0.24, "RPBE": 0.21}, {"member": "Ta in place of Ru", "note": "In r²SCAN, at the interface, the final single point has forces of up to 0.26 eV/Å, so the form may lie somewhat lower. In r²SCAN and RPBE, at the interface, the cell without the guest is magnetic, which may be an artefact. In r²SCAN and RPBE, on the faces, the cell without the guest is magnetic, which may be an artefact. The clean RuAl parts more easily within itself, so this isn't where the joint would break, and its own atoms may also gain by staying on the other face. So its faces are metastable, and the value of a guest that disturbs them is unsure by up to about 1.3 eV. The bare oxygen-rich face is far more reactive than a real one, and the lowest way of pairing its oxygens wasn't searched for.", "r²SCAN": 0.13, "PBEsol": 0.3, "RPBE": 0.21}, {"member": "W in place of Ru", "note": "In r²SCAN, at the interface, the final single point has forces of up to 0.25 eV/Å, so the form may lie somewhat lower. In r²SCAN and RPBE, at the interface, the cell without the guest is magnetic, which may be an artefact. In r²SCAN and RPBE, on the faces, the cell without the guest is magnetic, which may be an artefact. The clean RuAl parts more easily within itself, so this isn't where the joint would break, and its own atoms may also gain by staying on the other face. So its faces are metastable, and the value of a guest that disturbs them is unsure by up to about 1.3 eV. The bare oxygen-rich face is far more reactive than a real one, and the lowest way of pairing its oxygens wasn't searched for.", "r²SCAN": 0.23, "PBEsol": 0.25, "RPBE": 0.22}], "agreement": {"margin": 0.05, "PBEsol against r²SCAN": {"on_each_member's_sign": {"agree": 13, "disagree": 0}, "on_each_pair's_order": {"agree": 58, "disagree": 3, "too_close_to_tell": 17}, "mean_difference": 0.0838, "mean_absolute_difference_as_percent_of_the_mean_size": 28.8, "mean_absolute_difference_in_changes_between_members_as_percent_of_their_mean_size": 32.3}, "RPBE against r²SCAN": {"on_each_member's_sign": {"agree": 13, "disagree": 0}, "on_each_pair's_order": {"agree": 56, "disagree": 3, "too_close_to_tell": 19}, "mean_difference": 0.0162, "mean_absolute_difference_as_percent_of_the_mean_size": 20.3, "mean_absolute_difference_in_changes_between_members_as_percent_of_their_mean_size": 26.5}}}]}